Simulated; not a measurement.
{"film": "CuAl", "face": "η₂-CuAl(001)", "precursor": "Cu(dmap)2", "co_reactants": ["AlI3", "H2"], "abbreviations": {"Hdmap": "1-dimethylamino-2-propanol, C5H13NO", "dmap": "1-dimethylamino-2-propoxide, C5H12NO"}, "about": "A calculated cycle of thermal atomic layer deposition (ALD), in growth on one face of the film itself, so it says nothing of nucleation on another material. Its values are calculated, and use a measurement only where they say so. The precursor and the process may never have been tried, and volatility wasn't calculated. * marks an adsorbed species, (g) a gas and (s) a solid. Formulas show which atoms are joined, and no multiple bonds.", "caveat": "In rev-vdW-DF2's tests of this slab with Cl, CO and an adatom, a finer k-mesh than the energies' moved an energy of adsorption by up to 0.02 eV (1.6%), a wider cell (where the site was the same) by 0.01 eV (1.1%), and more held layers by 0.05 eV (3.6%), where the percentages are of those energies' mean size. The film is taken to be this form of the crystal, though it may grow in another, or be amorphous.", "series": ["Thermal ALD on η₂-CuAl(001) with AlI3 and then H2, in which the metal's precursor changes", "Thermal ALD on η₂-CuAl(001) from Cu(dmap)2, in which the co-reactant changes", "Thermal ALD from Cu(dmap)2 and AlI3 and then H2, in which the film or its face changes"], "conditions": "Cu(dmap)2 at 10 Pa for 2 s, then AlI3 at 100 Pa for 10 s, then H2 at 100 Pa for 10 s, each followed by 5 s in vacuum. Single AlI3 units are in equilibrium with larger molecules, which are taken to land as such units with no barrier.", "method": {"slab": "The slab was cut from the crystal at rev-vdW-DF2's lattice (a = 12.064, b = 4.085, c = 6.914 Å), and is 11.3 Å thick, with its lowest 70% of atoms held and Al and Cu outermost. That cell is monoclinic, with β = 124.9°. In rev-vdW-DF2 it had the lowest surface energy of 43 endings of 6 low-index faces that aren't polar, each in its smallest cell, at chemical potentials midway between those of the film's equilibria with its two neighbouring solids.", "dft": "Plane-wave PAW DFT in our DFT code. Each adsorbed fragment and each step was calculated alone on a slab about 11 to 14 Å wide. Learned potentials proposed poses and paths, and rev-vdW-DF2 gave the structures and the adsorbates' harmonic vibrations. r²SCAN+rVV10, optB88-vdW and RPBE are single points on those. optB88-vdW is close kin to rev-vdW-DF2, so their agreement shows little. RPBE has no dispersion, and can leave a molecule unbound on those structures, which acts as a false barrier to its landing, so its kinetics means little for bulky precursors.", "network": "The steps were listed by rule: the loss of each ligand, the scissions of small fragments, chosen transfers of H and of ligands, and the ways to volatile products. A step outside that list may be faster. A metal complex or silane that any of our cycles doses is taken only in the pose in which it lands, even where a step makes it on the face. Some have a form that is lower by 0.2 to about 2 eV, so such a step can be far too slow. A larger ligand breaks down only by the one or two routes that a rough search with the learned potential PET-MAD found easiest, and takes H in one order. That choice matters: for one Ru precursor, adding other cycles' carbon fragments cut the growth 7 to 600 times, and the precursor's own deposition thousands of times. The co-reactant by itself runs on all this cycle's steps, which depend on the precursor's ligands, so its own deposit, and whether growth counts as self-limited, can differ greatly between cycles on one face.", "rates": "Harmonic transition-state theory, on the adsorbates' own modes less a saddle's lowest, with those under 50 cm⁻¹ raised to that, and ideal gases with their full entropy. There's no tunnelling, and equivalent paths count once. Diffusion and a molecule's landing in its adsorbed state are assumed to have no barrier. An atom joins or leaves a solid, with no barrier, as a bare adatom. On a flat face a lone one usually lies well above the solid, so the last ligand may leave more easily at a real step or island. A metal atom can also do so with one of the face's O, as at a kink, and in a further run with one halogen. Either can give etching, which may or may not be real. Where DFT's layers of a compound film's own elements, or of Al or Zn, gather into islands, atoms also pass straight between those and the solids, which can speed etching as well as growth, though a step's values are a lone adatom's. Other atoms first have to leave theirs.", "simulation": "Our own mean-field rate equations, with 15 sites a nm² and nothing fitted to measurements, ran from the clean face for up to 100 cycles. Residues can go on building up for thousands, so even a growth that isn't marked as still changing may later fall, or stop. By-products never return, one with a metal, Si or B but no C or H leaves no faster than its vapour pressure in that functional allows (where it isn't also a reactant, and the calculated solids and 100 Pa of O2 can make it up; RPBE's is often many powers of ten above the others', and can give false etching), and the face keeps its structure. In a cycle, residues stay on top and block the face, and a solid that their chemical potentials favour is only noted. The precursor was also run by itself, on the steps that all its cycles on this face share, and once more with its metal's carbides, nitrides, oxides and phosphides free to grow and one atomic layer of the film within reach. Any carbon of its own can also become graphite, with no barrier, in a third such run, and in no other. In those three its own O, and its N except on a nitride, are crowded as its other fragments are. No other solid has a surface of its own, so the model can miss the growth of an oxide that ends a real window. The cycles ended sooner only where they repeated exactly, or were very slow to integrate. Any others are marked as still changing if their deposit varied by over 5% plus 0.005 atoms a nm² in the last 30, unless they swing. A swing's mean can depend on the time steps. The metal and each calculated compound of the film's two elements can grow, with no barrier to nucleation or to mixing, though a bare metal atom reaches a compound only through its pure solid, and one atomic layer of the earlier film can react in each cycle, or in the whole of a reactant's run by itself. Many windows rest on that depth. Bare foreign adatoms that are under 1e-20 a site name no solid, unless the face also holds islands of them, or bare carbon chains.", "crowding": "A fragment's binding weakens as in DFT's layers of it, or of one with the same two or more atoms other than H, and steeply beyond the densest, which a small cell can make too sharp for a large ligand. Any other, and NH3, is raised by the layer's spreading pressure times its van der Waals footprint, and if it's volatile by at most its binding. Any attraction in DFT's layers is left out, unless single atoms gather into islands. A gas with a calculated vapour pressure counts as volatile above 1e-4 Pa, a sharp switch that can itself start or stop the growth. Only this cycle's own layers lend their curves, so another cycle on this face may crowd the same fragment differently. A molecule that may lie on top of the layer takes almost no room, so one that evaporates slowly can pile up past a layer. A metal complex's saddle is raised as its reactants are, and any other by the mean of its two sides. There are no hydrogen bonds between unlike species, so NH3 and H2O are hindered too much. In 5678 of our rev-vdW-DF2 calculations of a fragment or a saddle in a layer of another, made after this rule was chosen, the mean rise was 0.52 eV, and 0.80 eV by this rule, whose mean error was 0.50 eV (77% of the rises' mean size). 40% of those layers were of O, CO, Cl or F, and 75% on pure metals. A full layer can jam, since a step's products need their whole size in it, which can give a false lack of growth. Growth can be very sensitive to those sizes: making one residue 7% smaller cut one cycle's a hundredfold, and giving fragments that differ only in H their own sizes, in place of one, moved some onsets by over 200 K, in several functionals alike. The model also assumes that H crowds only H, that bare metal atoms crowd only each other, that a co-reactant's own O, N, halogen, Si, B, Al or Zn species crowd only each other (but for O beside a halide or oxide precursor), and that all the rest crowd each other. In DFT's layers those groups do crowd each other. The assumption stands in for a real layer's defects and for reactions on top of it, so the groups' amounts can add up to more than a real face holds. One further run has a single group. Where a layer was calculated in two cells, and its lone fragment binds more strongly in the wider one than in the narrower, that gain is left out, as is any smaller repulsion."}, "checks_against_measurements": ["This model missed our pass mark against published processes (70% of each outcome right, and temperatures within 50 K, better than guessing their median and 75% in order). So did an earlier version, whose cases guided its changes. It ran at its own doses, on flat faces, and is fitted to no case, but wasn't built blind to any. Growth counted, self-limited or not, at any temperature that the paper tried, unless one foreign solid stayed favoured. The figures are rev-vdW-DF2's. Its new cases are too few for a pass. Of 6 processes that grew the metal, it grew it in 3, but all of those are just old cases with one more dose. In 6 that grew an oxide or a nitride, it grew no metal, but nothing else either. For 7 precursors, its temperatures of decomposition were a mean 219 K from the published ones (42% of the absolute temperature; +162 K with its sign), or 120 K (23%; +40 K) if their carbon can become graphite, against 85 K for guessing their median. Many of the published ones are only upper bounds, and one is disputed. On the old cases, which are no test of the changes, it grew the metal in 19 of the 24 that did (RPBE in 4, and rev-vdW-DF2 in 2 if every adsorbate crowds every other), and wrongly in 3 of the 11 that didn't. It was off by 78 K (16%; +58 K) in 18 lowest reported temperatures of growth, against 47 K for guessing, and by 267 K (50%; +255 K) in 8 of decomposition, or 126 K (24%; +37 K) with graphite, against 86 K. Temperatures outside 50 to 650 °C count as those ends, and without graphite 9 of the 15 precursors didn't decompose below 650 °C. Most of the processes that grew the metal burn the ligands of Ru, Rh or Ir, and none confirms the model's growth from a chloride, or of a silicide or an aluminide.", "The model also missed our pass mark on published processes for Co, Cu, Ni, Pt, W and four nitrides, with no silicide or aluminide among them. They were listed beforehand, but the model was then changed after runs on closely related cycles, and a few weren't calculated. In rev-vdW-DF2 it grew the metal in 13 of 15 that did (7 if every adsorbate crowds every other, and 4 in RPBE), though two of those were only a Cu precursor's own decomposition. The count stayed at 13 until more of nitrogen's steps were added, which made it 14, but that came after these results had been seen, so the gain is no test. It grew the metal in just 2 of 12 more that had been set aside as poorer tests. It grew a conducting nitride in 2 of 10 that did, and only from 450 °C. Of 28 that gave an oxide, another nitride or nothing, it wrongly grew the conductor in 11 (4 with that crowding), and nothing in 14. With O₂ or O₃ as the only co-reactant, all 12 processes of Co, Cu, Ni and W really gave oxides, but it gave the metal in 7. It was off by a mean 122 K (23% of the absolute temperature; +89 K with its sign) in 11 lowest reported temperatures of growth, most of all on the nitrides, against 79 K for guessing their median. In 11 temperatures of decomposition, many only bounds and none on Cu or Ni, it was off by 264 K (51%; +264 K), or 135 K (26%; +84 K) with graphite, against 66 K. Those figures count as 650 °C the 2 that didn't grow below that, and the 7 that didn't decompose (1 with graphite).", "Against the tabulated enthalpies of 26 whole reactions of 12 precursors (halides, carbonyls and RuO₄), for each molecule of precursor, the mean absolute error was 1.57 eV (47% of the mean size) in rev-vdW-DF2, 1.59 (47%) in r²SCAN+rVV10, 1.94 (57%) in optB88-vdW and 1.76 (52%) in RPBE. Every one was too far uphill in every method, so the methods' spread doesn't show this error. VASP repeated three of them in all but RPBE, and was a further 0.05 to 0.36 eV uphill (2% to 13% of the error). In rev-vdW-DF2, 93 differences between them of over 0.3 eV (5.1 on average) were 15% off, and 95% had the right sign. So rev-vdW-DF2 missed our pass mark (0.5 eV and 15%). For 3 that burn two precursors' ligands, the mean absolute error was 5.53 eV (8.9% of the mean size) in rev-vdW-DF2, 4.46 (7.1%) in r²SCAN+rVV10, 5.67 (9.1%) in optB88-vdW and 4.88 (7.8%) in RPBE. So rev-vdW-DF2 missed our pass mark (the same).", "Against 15 barriers of small molecules on Ru, Rh, Ir and NiAl, derived from measurements (three are those of functionals that match molecular beams, one of them RPBE), the mean absolute error was 0.41 eV (46% of the mean size) in rev-vdW-DF2, 0.50 (55%) in r²SCAN+rVV10, 0.35 (39%) in optB88-vdW and 0.16 (18%) in RPBE. On average rev-vdW-DF2 put the 7 from the gas 0.56 eV (77%) too low, the 5 splittings on the surface 0.29 eV (31%) too low and the 3 recombinations 0.28 eV (22%) too high. In rev-vdW-DF2, 29 differences between them of over 0.2 eV (0.87 on average) were 58% off, and 86% had the right sign. So rev-vdW-DF2 missed our pass mark (0.2 eV and 25%, with differences under 50% off and 85% right in sign). RPBE met it. Trends between faces are barely tested. No measured case had a halogen, a precursor or a large ligand, or was on Mo or a silicide.", "Against 9 binding energies of H, O and small molecules on Ru, Rh and Ir, derived from measurements, the mean absolute error was 0.33 eV (29% of the mean size) in rev-vdW-DF2, 0.49 (43%) in r²SCAN+rVV10, 0.33 (29%) in optB88-vdW and 0.29 (25%) in RPBE. In rev-vdW-DF2, all of them were too strong. RPBE's error is mostly that of NH₃ and two alkanes, which it binds too weakly or not at all. In rev-vdW-DF2, 7 differences between them of over 0.2 eV (0.61 on average) were 25% off, and 100% had the right sign. So rev-vdW-DF2 missed our pass mark (0.2 eV and 25%, with differences under 50% off and 85% right in sign). Trends between faces are barely tested. No measured case had a halogen, a precursor or a large ligand, or was on Mo or a compound."], "this_network": {"fragments": 97, "steps": {"with a saddle": 147, "with an estimated top": 1, "dropped, since a fragment of theirs falls apart by itself": 1}, "layers": 20}, "how_steps_are_given": "Each functional's list is the reaction energy and the barrier (electronic, in eV), and log10 of the rate constant per second at 200, 300 and 400 °C. All are for the bare face, and count from reactants that lie apart, so crowding changes them. A rate is the constant times each reactant's coverage, and a landing's is for one site at its dose's pressure. The bonds and the prefactor are rev-vdW-DF2's, and the prefactor goes with the electronic barrier at 300 °C. The lists of fastest steps rank only scissions, chosen transfers and desorption, and not additions or most other reverse steps, which may be faster.", "cycle": {"simulation": "rev-vdW-DF2's at 100 °C", "outcome": "self-limited growth, off the film's composition, with solid Al2O3 favoured", "its last cycle's balance for each Cu atom, to two figures, without traces but with side reactions, which an endless supply of gas can make huge": "Cu(dmap)2(g) + 0.99 H2(g) → Cu(s) + 2 Hdmap(g)", "route": "One closed route along that cycle's net flows, for one unit of Cu. Others run beside it, so its net reaction needn't be the balance. On balance this route takes up no AlI3.", "net": {"reaction": "Cu(dmap)2(g) + H2(g) → Cu(s) + 2 Hdmap(g)", "electronic energy, and free energy at 200, 300 and 400 °C with each gas at 1 bar, in eV": {"rev-vdW-DF2": [-1.51, -1.64, -1.71, -1.77], "r²SCAN+rVV10": [-1.37, -1.5, -1.57, -1.63], "optB88-vdW": [-1.33, -1.46, -1.53, -1.59], "RPBE": [-1.83, -1.96, -2.03, -2.09]}, "agreement": "The functionals agree on the sign at 300 °C, where they differ by up to 0.50 eV, or 29% of its mean size.", "by_other_methods": {"about": "Enthalpy at 298 K, partly from measurement. The gases and the solid's free atoms are in each method, in Gaussians, with rev-vdW-DF2's vibrations. The atoms condense by their elements' measured enthalpies of sublimation (CRC Handbook, 2000), and a compound forms from its elements in rev-vdW-DF2. It has no spin–orbit coupling, whose lowering of a heavy atom would put deposition further downhill. No rate or simulation uses it. Against the tabulated enthalpies of 12 reductions of gaseous halides and oxides by H₂, the mean absolute error was 0.46 eV (20% of the mean size) in ωB97M-V, 0.55 (23%) in ωB97M(2) and 0.35 (15%) in CCSD(T). So ωB97M-V missed our pass mark (0.5 eV and 15%). On the 26 reactions by which the slabs' methods were checked, the mean absolute error was 0.72 eV (21% of the mean size) in ωB97M-V, 0.85 (25%) in ωB97M(2) and 0.32 (9.4%) in CCSD(T). On the 3 that burn ligands, the mean absolute error was 1.68 eV (2.7% of the mean size) in ωB97M-V, 1.68 (2.7%) in ωB97M(2) and 0.32 (2.1%) in CCSD(T) (on the 1 that gave a value). No scored case had Rh or Ir.", "enthalpy_at_25_°C_eV": {"ωB97M-V": -1.23, "ωB97M(2)": -1.18}}}, "doses": [{"dose": "Cu(dmap)2", "sum": "Cu(dmap)2(g) → Cu(s) + 2 dmap*", "steps": [{"step": "Cu(dmap)2(g) → Cu(dmap)2*", "rev-vdW-DF2": [-5.0, 0.0, 3.7, 3.7, 3.6], "r²SCAN+rVV10": [-5.22, 0.0, 3.7, 3.7, 3.6], "optB88-vdW": [-5.29, 0.0, 3.7, 3.7, 3.6], "RPBE": [-2.72, 0.0, 3.7, 3.7, 3.6]}, {"step": "Cu(dmap)2* → Cu(dmap)* + dmap*", "rev-vdW-DF2": [-0.71, 0.6, 8.0, 9.1, 9.9], "r²SCAN+rVV10": [-0.54, 0.76, 6.3, 7.7, 8.7], "optB88-vdW": [-0.68, 0.6, 8.0, 9.1, 9.9], "RPBE": [-1.02, 0.03, 13.0, 13.1, 13.1], "bonds_at_the_saddle": "Cu–O 3.07 Å", "log10_prefactor": 14.4}, {"step": "Cu(dmap)* → Cu* + dmap*", "note": "Its top is the highest of several saddles.", "rev-vdW-DF2": [0.02, 0.54, 7.0, 7.9, 8.6], "r²SCAN+rVV10": [0.34, 0.78, 4.3, 5.8, 6.8], "optB88-vdW": [-0.05, 0.46, 7.8, 8.6, 9.2], "RPBE": [0.25, 0.64, 5.8, 7.0, 7.8], "bonds_at_the_saddle": "Cu–N 2.79 Å", "log10_prefactor": 12.7}, {"step": "Cu* → Cu(s)", "reaction_energy_eV": {"rev-vdW-DF2": -0.56, "r²SCAN+rVV10": -0.84, "optB88-vdW": -0.5, "RPBE": -0.47}}]}, {"dose": "H2", "sum": "2 dmap* + H2(g) → 2 Hdmap(g)", "steps": [{"step": "H2(g) → H2*", "rev-vdW-DF2": [-0.05, 0.0, 5.8, 5.7, 5.7], "r²SCAN+rVV10": [-0.05, 0.0, 5.8, 5.7, 5.7], "optB88-vdW": [-0.06, 0.0, 5.8, 5.7, 5.7], "RPBE": [0.01, 0.01, 5.8, 5.7, 5.7]}, {"step": "H2* → 2 H*", "rev-vdW-DF2": [-0.36, 0.49, 6.2, 6.9, 7.3], "r²SCAN+rVV10": [-0.34, 0.64, 4.6, 5.6, 6.2], "optB88-vdW": [-0.46, 0.47, 6.5, 7.1, 7.5], "RPBE": [-0.26, 0.63, 4.7, 5.7, 6.3], "bonds_at_the_saddle": "H–H 0.97 Å", "log10_prefactor": 11.2}, {"step": "dmap* + H* → Hdmap*", "times": "2", "rev-vdW-DF2": [1.08, 1.37, -1.3, 1.2, 2.9], "r²SCAN+rVV10": [0.96, 1.39, -1.6, 0.9, 2.7], "optB88-vdW": [1.26, 1.48, -2.6, 0.1, 2.0], "RPBE": [0.95, 1.37, -1.4, 1.1, 2.8], "bonds_at_the_saddle": "O–H 1.26 Å", "log10_prefactor": 13.2}, {"step": "Hdmap* → Hdmap(g)", "times": "2", "rev-vdW-DF2": [1.5, 1.5, 3.4, 6.0, 7.8], "r²SCAN+rVV10": [1.68, 1.68, 1.4, 4.4, 6.4], "optB88-vdW": [1.6, 1.6, 2.3, 5.1, 7.0], "RPBE": [0.24, 0.24, 13.0, 13.1, 13.1], "log10_prefactor": 19.1}]}]}, "competing_reactions": {"fastest_steps_of_each_reactant_and_ligand": {"Cu(dmap)2*": [{"step": "Cu(dmap)2* → Cu(dmap)* + dmap*", "values": "as above"}, {"step": "Cu(dmap)2* → Cu(CH3N(CH3)CH2C(CH3)O)(dmap)* + H*", "rev-vdW-DF2": [0.67, 1.88, -3.3, -0.2, 2.0], "r²SCAN+rVV10": [0.83, 2.11, -5.8, -2.3, 0.3], "optB88-vdW": [0.63, 1.87, -3.2, -0.1, 2.1], "RPBE": [0.85, -0.6, 2.0, 3.9], "bonds_at_the_saddle": "C–H 2.09 Å", "log10_prefactor": 16.3}, {"step": "Cu(dmap)2* + H* → Cu(dmap)* + Hdmap*", "rev-vdW-DF2": [0.37, 1.91, -4.7, -1.3, 1.2], "r²SCAN+rVV10": [0.43, 2.01, -5.8, -2.1, 0.4], "optB88-vdW": [0.58, 2.07, -6.5, -2.7, -0.1], "RPBE": [-0.07, 1.5, -0.4, 2.3, 4.2], "bonds_at_the_saddle": "Cu–O 2.47 Å, O–H 1.29 Å", "log10_prefactor": 15.5}, {"step": "Cu(dmap)2* → Cu(dmap)2(g)", "rev-vdW-DF2": [5.0, 5.0, -32.7, -23.6, -17.2], "r²SCAN+rVV10": [5.22, 5.22, -35.0, -25.5, -18.9], "optB88-vdW": [5.29, 5.29, -35.7, -26.1, -19.4], "RPBE": [2.72, 2.72, -8.4, -3.5, -0.1], "log10_prefactor": 20.4}], "AlI3*": [{"step": "AlI3* → AlI2* + I*", "rev-vdW-DF2": [-0.08, 0.15, 11.2, 11.5, 11.7], "r²SCAN+rVV10": [-0.01, 0.35, 9.0, 9.7, 10.1], "optB88-vdW": [-0.06, 0.13, 11.4, 11.6, 11.8], "RPBE": [0.0, 0.36, 9.0, 9.7, 10.1], "bonds_at_the_saddle": "Al–I 3.65 Å", "log10_prefactor": 12.8}, {"step": "AlI3* → AlI3(g)", "rev-vdW-DF2": [2.52, 2.52, -8.8, -4.3, -1.2], "r²SCAN+rVV10": [2.61, 2.61, -9.8, -5.2, -1.9], "optB88-vdW": [2.61, 2.61, -9.8, -5.1, -1.9], "RPBE": [1.45, 1.45, 2.6, 5.0, 6.8], "log10_prefactor": 17.8}], "H2*": [{"step": "H2* → H2(g)", "rev-vdW-DF2": [0.05, 0.05, 12.0, 12.0, 11.9], "r²SCAN+rVV10": [0.05, 0.05, 12.1, 12.0, 11.9], "optB88-vdW": [0.06, 0.06, 11.9, 11.9, 11.8], "RPBE": [-0.01, 0.0, 12.7, 12.5, 12.4], "log10_prefactor": 12.4}, {"step": "H2* → 2 H*", "values": "as above"}], "dmap*": [{"step": "dmap* → CH3N(CH3)CH2C(CH3)O* + H*", "rev-vdW-DF2": [0.26, -2.3, 0.4, 2.4], "r²SCAN+rVV10": [0.34, 1.68, -3.0, -0.1, 1.9], "optB88-vdW": [0.18, -2.3, 0.4, 2.3], "RPBE": [0.37, 1.59, -2.0, 0.6, 2.5], "bonds_at_the_saddle": "C–H 2.02 Å", "log10_prefactor": 14.7}]}, "the_precursor_alone": {"about": "One dose and purge of the precursor on the clean face at 400 °C, in rev-vdW-DF2's simulation.", "gases_given_off_less_taken_up_per_nm2": {"CH3N(CH3)CH2C(CH3)O(g)": 4600, "Cu(dmap)2(g)": -3500, "Hdmap(g)": 2400, "H2(g)": 1100, "CH3NCH2(g)": 2.9, "HCN(g)": 0.32, "CH3CCH(g)": 0.077}, "left_on_each_nm2": {"Cu*": 8.2, "O*": 3.2, "CHCC*": 3.1, "C*": 0.25}, "one_of_its_routes": "Cu(dmap)2(g) → Cu(s) + Hdmap(g) + CH3N(CH3)CH2C(CH3)O(g)", "steps": [{"step": "Cu(dmap)2(g) → Cu(dmap)2*", "values": "as above"}, {"step": "Cu(dmap)2* → Cu(dmap)* + dmap*", "values": "as above"}, {"step": "Cu(dmap)* → Cu* + dmap*", "values": "as above"}, {"step": "dmap* → CH3N(CH3)CH2C(CH3)O* + H*", "values": "as above"}, {"step": "dmap* + H* → Hdmap*", "values": "as above"}, {"step": "Hdmap* → Hdmap(g)", "values": "as above"}, {"step": "CH3N(CH3)CH2C(CH3)O* → CH3N(CH3)CH2C(CH3)O(g)", "rev-vdW-DF2": [2.81, 2.81, -8.6, -3.6, -0.1], "r²SCAN+rVV10": [2.95, 2.95, -10.1, -4.8, -1.1], "optB88-vdW": [3.01, 3.01, -10.8, -5.4, -1.6], "RPBE": [1.32, 1.32, 7.3, 9.5, 11.1], "log10_prefactor": 21.1}, {"step": "Cu* → Cu(s)", "values": "as above"}]}, "by_thermodynamics": {"about": "Each reactant's most favourable overall reaction by itself or with the film, whatever its rate, among the calculated solids and this network's gases, by rev-vdW-DF2's free energy at 300 °C.", "Cu(dmap)2": {"reaction": "82/5 CuAl(s) + Cu(dmap)2(g) → 29/15 Cu9Al4(s) + 2/3 Al2O3(s) + 4/3 Al4C3(s) + 2 AlN(s) + 6 CH4(g)", "electronic energy, and free energy at 200, 300 and 400 °C with each gas at 1 bar, in eV": {"rev-vdW-DF2": [-16.67, -20.21, -20.8, -21.41], "r²SCAN+rVV10": [-18.02, -21.56, -22.15, -22.75], "optB88-vdW": [-17.95, -21.49, -22.09, -22.69], "RPBE": [-14.76, -18.3, -18.89, -19.49]}, "agreement": "The functionals agree on the sign at 300 °C, where they differ by up to 3.26 eV, or 16% of its mean size."}, "AlI3": "none", "H2": "none"}, "decomposition_in_the_gas": {"method": "Single points in Gaussian bases in our DFT code, on PBE0-D3(BJ) structures, for the single steps that a search with the learned potential OrbMol-v2 found likeliest. Saddles have transition-state theory's rates, and bonds that break without one a ceiling, from rejoining at every collision. The rates are for 10 Pa of the vapour in 100 Pa of N2, and are forward ones alone, so less is lost where the products rejoin. Surfaces, chains and routes of several steps aren't counted, and can be far faster. Against 5 measured rates of silanes' and aluminium alkyls' eliminations at high pressure, the rates were off by a mean factor of 18.1 in ωB97M-V, 19.8 in PBE0-D3(BJ) and 86.0 in r²SCAN-D4. As free-energy barriers, in ωB97M-V, 8 differences between them of over 0.2 eV (0.68 on average) were 29% off, and 100% had the right sign. So ωB97M-V missed our pass mark (tenfold, with differences under 50% off and 85% right in sign). No transition metal's rate was checked, nor the slowing at low pressure. These rates aren't in the simulation.", "Cu(dmap)2": {"fastest_at_400_°C": "Cu(dmap)2 → CuH(dmap) + CH3N(CH3)CH2C(CH3)O", "log10 of the calculated channels' forward rate per second at 200, 300 and 400 °C": {"ωB97M-V": [-3.4, -0.4, 1.7], "PBE0-D3(BJ)": [-2.5, 0.4, 2.4], "r²SCAN-D4": [-1.3, 1.3, 3.2], "ωB97M(2)": [-3.2, -0.2, 1.9]}}, "AlI3": {"fastest_at_400_°C": "AlI3 → AlI2 + I", "log10 of a ceiling on the calculated channels' forward rate per second at 200, 300 and 400 °C": {"ωB97M-V": [-21.0, -15.3, -11.3], "PBE0-D3(BJ)": [-20.9, -15.2, -11.2], "r²SCAN-D4": [-20.4, -14.8, -10.9], "ωB97M(2)": [-22.0, -16.1, -12.0], "CCSD(T)": [-21.9, -16.1, -12.0]}, "notes_on_the_results": {"doubts": ["The splitting of Al2I6 isn't counted as decomposition. In ωB97M-V, 14.1% of the formula units in 10 Pa are single AlI3 at 100 °C, and 100% at 400 °C. The total lacks their reactions with each other, and the oligomers' own channels."]}}, "H2": {"fastest_at_400_°C": "H2 → 2 H", "log10 of a ceiling on the calculated channels' forward rate per second at 200, 300 and 400 °C": {"ωB97M-V": [-39.8, -31.6, -25.8], "PBE0-D3(BJ)": [-38.0, -30.1, -24.5], "r²SCAN-D4": [-39.4, -31.3, -25.6], "ωB97M(2)": [-39.8, -31.6, -25.8], "CCSD(T)": [-40.2, -31.9, -26.1]}}}}, "simulated_growth": {"about": "Simulated every 25 °C. Growth is the metal's atoms a nm² in the last cycle, and counts from 0.15. It's unlimited, as in chemical vapour deposition, if it's over 30 or if a dose of the precursor by itself still deposits over a quarter as much after 200 to 1,900 s of it, on the shared steps, which lack any traps or routes that this cycle's add. That deposit may then still be changing, by tenfold or more. What one reactant deposits otherwise is named at about that share, and etching is a net loss of the metal. Such rates assume an endless supply of gas. Self-limited growth needn't be saturated, since the cycle may clear the residues that stop a reactant by itself. A window is where growth is self-limited, the metal's share of the deposit is within 9 at.% of the film's, the precursor doesn't go on depositing with its residues, and no foreign solid is named. One is named only if it's favoured at the end of every dose (in unlimited growth, of the precursor's), among the elements and the incomplete set of compounds, nearly all binary, that were calculated. The face also has to hold over one atom a nm² of each of its foreign elements, even if only in whole ligands, so a solid may be favoured within a window too. Of several, the one that gains most for each of its atoms is named, though another may be more stable. Where the cycles swing, and no solid passes that test in all of them, one that passes it in over half of them is named. All four functionals put every checked deposition from a halide, a carbonyl or RuO4 too far uphill, by about half of its enthalpy's mean size, so a lack of growth, or etching, may be false even where they agree.", "doubt": "Any metal from the precursor by itself grows at this compound face's rates, though it would soon cover the face, so such growth may be false. As the precursor lands, a ligand already lets go of much of its hold on the metal, so its binding includes that, and its first barriers aren't those of the whole molecule. Whether a search finds such a form is partly chance, and can make similar precursors' binding differ by over 2 eV. The precursor's carbon has no sink in the model's main runs, so any that stays shuts the face, and limits the growth by assumption. A lack of deposition by the precursor alone, or a window's upper end, is therefore no sign that it's stable. In the other limit, if its carbon can also become graphite with no barrier, which may be too easy, the precursor alone first goes on depositing at 175 °C in rev-vdW-DF2. Only bare C atoms and chains become graphite, so any other fragments can jam the face, and delay that by over 100 K. At 125 to 150 °C in RPBE the cycles don't settle, but swing, and their mean is given. Such swings need the model's uniform layer, and may not be real. Near or below the simulated amounts of O*, DFT's layers rebuild the face or react, so their saturation is unsure, and a real face may go on reacting.", "rev-vdW-DF2": {"outcomes": {"50 °C": "no growth of CuAl", "75 °C": "self-limited growth, off the film's composition", "100 to 125 °C": "self-limited growth, off the film's composition, with solid Al2O3 favoured", "150 to 650 °C": "unlimited growth, off the film's composition, with solid C favoured"}, "°C": [100, 150, 200, 250, 300, 350, 400], "Cu in a cycle": [0.4, 0.16, 0.99, 4.1, 31, 190, 870], "Al in a cycle": [0, 0, 0, 0, 0, 0, 0], "Cu from the precursor alone, with no sink for its carbon": [0, 0.046, 0.89, 2.9, 28, 220, 880], "Cu from the precursor alone, if its residues can form solids, and its carbon graphite, with no barrier": [0, 0.046, 0.89, 2.9, 29, 210, 870], "still_changing_in_the_last_cycle": "200 °C", "earlier_cycles_that_did_grow_where_the_last_doesn't,_if_ten_or_more": {"50 °C": 13}, "C left in broken ligands by its first dose": [0, 0, 0, 4.3, 9.5, 9.6, 9.6], "at_50_°C_where_the_cycles_give_no_growth": {"left_on_each_nm2": {"Cu*": 8.1, "I*": 7.3, "dmap*": 3.9, "H*": 0.18}, "most_limiting_step": "dmap* + H* → Hdmap*, in the dose and purge of H2. Its barrier on the bare face is 1.37 eV. Made ten times faster both ways, it raises the growth a few cycles later from 0.1 to 0.42, the most of 5 tried that pile up no residue. Over the last 20 of 200 more cycles the mean growth is 0.42 with that haste, and 0.1 without."}}, "r²SCAN+rVV10": {"outcomes": {"50 to 100 °C": "no growth of CuAl", "125 to 150 °C": "self-limited growth, off the film's composition, with solid Al2O3 favoured", "175 °C": "self-limited growth, off the film's composition, with solid C favoured", "200 to 650 °C": "unlimited growth, off the film's composition, with solid C favoured"}, "°C": [100, 150, 200, 250, 300, 350, 400], "Cu in a cycle": [0.091, 0.35, 0.48, 0.94, 6.8, 51, 280], "Al in a cycle": [0, 0, 0, 0, 0, 0.015, 0.095], "Cu from the precursor alone, with no sink for its carbon": [0, 0.0072, 0.2, 0.73, 6.7, 51, 280], "Cu from the precursor alone, if its residues can form solids, and its carbon graphite, with no barrier": [0, 0.0072, 0.2, 0.73, 6.7, 51, 280], "C left in broken ligands by its first dose": [0, 0, 0, 1.2, 8.8, 7.5, 7.3], "at_100_°C_where_the_cycles_give_no_growth": {"left_on_each_nm2": {"I*": 7.3, "dmap*": 3.9, "Cu*": 1.4}, "most_limiting_step": "H2* → 2 H*, in the dose and purge of H2. Its barrier on the bare face is 0.64 eV. Made ten times faster both ways, it raises the growth a few cycles later from 0.091 to 0.18, the most of 4 tried that pile up no residue. Over the last 20 of 200 more cycles the mean growth is 0.18 with that haste, and 0.091 without."}}, "optB88-vdW": {"outcomes": {"50 to 75 °C": "no growth of CuAl", "100 °C": "no growth of CuAl, with solid Al2O3 favoured", "125 °C": "no growth of CuAl, with solid C favoured", "150 °C": "self-limited growth, off the film's composition, with solid C favoured", "175 to 450 °C": "unlimited growth, off the film's composition, with solid C favoured", "475 °C": "unlimited growth, off the film's composition", "500 to 650 °C": "unlimited growth, off the film's composition, with solid C favoured"}, "°C": [100, 150, 200, 250, 300, 350, 400], "Cu in a cycle": [0.031, 0.24, 0.49, 2.0, 22, 140, 710], "Al in a cycle": [0, 0, 0, 0, 0, 0, 0], "Cu from the precursor alone, with no sink for its carbon": [0, 0, 0.76, 1.5, 10, 130, 710], "Cu from the precursor alone, if its residues can form solids, and its carbon graphite, with no barrier": [0, 0, 0.76, 1.5, 10, 130, 710], "still_changing_in_the_last_cycle": "250 and 475 °C", "C left in broken ligands by its first dose": [0, 0, 0, 4.0, 9.8, 9.6, 9.7], "at_125_°C_where_the_cycles_give_no_growth": {"left_on_each_nm2": {"Cu*": 8.1, "I*": 7.3, "dmap*": 4.0}, "most_limiting_step": "dmap* + H* → Hdmap*, in the dose and purge of H2. Its barrier on the bare face is 1.48 eV. Made ten times faster both ways, it raises the growth a few cycles later from 0.067 to 0.35, the most of 9 tried that pile up no residue. Over the last 20 of 200 more cycles the mean growth is 0.35 with that haste, and 0.067 without."}}, "RPBE": {"outcomes": {"50 to 100 °C": "no growth of CuAl", "125 to 150 °C": "self-limited growth, off the film's composition", "175 to 400 °C": "unlimited growth, off the film's composition, with solid C favoured", "425 to 575 °C": "unlimited growth, off the film's composition", "600 to 650 °C": "unlimited growth, off the film's composition, with solid C favoured"}, "°C": [100, 150, 200, 250, 300, 350, 400], "Cu in a cycle": [0.015, 0.37, 0.88, 7.3, 82, 650, 3600], "Al in a cycle": [0, -0.23, 0, 0, 0, 0, 0], "Cu from the precursor alone, with no sink for its carbon": [0, 0, 0.5, 7.1, 82, 650, 3600], "Cu from the precursor alone, if its residues can form solids, and its carbon graphite, with no barrier": [0, 0, 0.5, 7.1, 82, 650, 3600], "still_changing_in_the_last_cycle": "100 °C", "where_the_film_loses_almost_only_Al,_which_can't_last": "75 °C", "where_the_layer_swings_from_cycle_to_cycle_so_that_the_last_ones'_mean_is_given": "125 to 150 °C", "C left in broken ligands by its first dose": [0, 0, 0, 0, 0, 0, 0], "at_100_°C_where_the_cycles_give_no_growth": {"left_on_each_nm2": {"Cu*": 8.2, "CuI*": 3.1, "Cu(dmap)*": 2.4, "I*": 1.3}}}, "rev-vdW-DF2, if every adsorbate crowds every other": {"50 to 175 °C": "no growth of CuAl", "200 °C": "no growth of CuAl, with solid Al2O3 favoured", "225 to 275 °C": "self-limited growth, off the film's composition", "300 to 500 °C": "unlimited growth, off the film's composition, with solid C favoured", "525 to 650 °C": "unlimited growth, off the film's composition"}, "rev-vdW-DF2, if a metal atom can join or leave the film with one halogen, as at a kink": {"50 °C": "no growth of CuAl", "75 °C": "self-limited growth, off the film's composition", "100 to 125 °C": "self-limited growth, off the film's composition, with solid Al2O3 favoured", "150 to 650 °C": "unlimited growth, off the film's composition, with solid C favoured"}}, "one_simulated_cycle": {"about": "Cycle 13 of rev-vdW-DF2's simulation at 100 °C, on each nm². Only the largest amounts are given.", "doses": [{"dose": "Cu(dmap)2", "gases_given_off_less_taken_up": {"Cu(dmap)2(g)": -0.42, "Hdmap(g)": 0.0072}, "left_after_its_purge": {"Cu*": 8.1, "I*": 7.3, "dmap*": 4.1}, "change_in_solids": {"Cu(s)": 0.42}}, {"dose": "AlI3", "gases_given_off_less_taken_up": {"Cu(dmap)2(g)": 0.016}, "left_after_its_purge": {"Cu*": 8.1, "I*": 7.3, "dmap*": 4.0}, "change_in_solids": {}}, {"dose": "H2", "gases_given_off_less_taken_up": {"Hdmap(g)": 0.78, "H2(g)": -0.39}, "left_after_its_purge": {"Cu*": 8.1, "I*": 7.3, "dmap*": 3.2}, "change_in_solids": {}}]}, "simulated_window_up_to_400_°C": {"rev-vdW-DF2": "none", "r²SCAN+rVV10": "none", "optB88-vdW": "none", "RPBE": "none", "agreement": "No functional has one.", "rev-vdW-DF2, if every adsorbate crowds every other": "none", "rev-vdW-DF2, if a metal atom can join or leave the film with one halogen, as at a kink": "none", "self-limited growth, without the window's other conditions": {"rev-vdW-DF2": "75 to 125 °C", "r²SCAN+rVV10": "125 to 175 °C", "optB88-vdW": "150 °C", "RPBE": "125 to 150 °C"}}}